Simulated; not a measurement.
{"formula": "HoCdRhO4", "space_group": "Imma", "property": "relaxed structure and formation energy", "method": {"name": "r²SCAN", "program": "our DFT code", "known_error": "On compounds of trivalent lanthanides with 4f in the core in our tests, it missed measured volumes by 1.5% and five formation enthalpies by 0.1 eV per atom on average."}, "notes": ["A learned potential took the relaxation's first steps, and DFT finished it. No distortion of lower symmetry was looked for, except any that an order of spins or orbitals brings, so the crystal may be unstable against one.", "The hull is built from a list of measured and predicted phases of these elements, in the same method. Most of those were relaxed by a learned potential and then loosely by DFT, which in a few left the potential's cell as it was.", "A label such as O1 counts that element's sites, in the structure's order.", "Our list of phases has no other structure of this formula, so none was compared.", "Ho is calculated as trivalent, with its 4f electrons held in the core, so their moment and levels are left out. Its PAW file is pslibrary's, regenerated with an added f projector that was set by agreement with VASP.", "The gap of an oxide of Zn, Cd, In or tetravalent Sn in r²SCAN is often half the real one."], "caution": "Some of these results are doubtful; see the notes after them.", "structure": {"cell": {"a": 6.459, "b": 6.713, "c": 8.672}, "sites": [["Ho", "4a", 0, 0, 0], ["Cd", "4e", 0, 0.25, 0.6199], ["Rh", "4c", 0.25, 0.25, 0.25], ["O", "8h", 0, 0.0497, 0.2579], ["O", "8i", 0.2223, 0.25, 0.011]], "relaxed_in": "r²SCAN", "before_relaxation": {"source": "a calculated one from the Alexandria database", "space_group": "Imma", "cell": {"a": 6.549, "b": 6.767, "c": 8.832}, "sites": [["Ho", "4a", 0, 0, 0], ["Cd", "4e", 0, 0.25, 0.6172], ["Rh", "4c", 0.25, 0.25, 0.25], ["O", "8h", 0, 0.049, 0.2556], ["O", "8i", 0.2213, 0.25, 0.0119]]}}, "values": {"formation_energy_eV_per_atom": -2.041, "energy_above_hull_meV_per_atom": 91, "band_gap_eV": 0.53, "gap_is_direct": true, "least_direct_gap_eV": 0.53, "density_g_per_cm3": 7.85, "volume_Å3_per_atom": 13.43, "magnetic_order_without_4f_moments": "none", "dimensions_of_bonding": 3, "is_polar": false, "nearest_neighbours_Å": {"Rh–O": 2.08, "Cd–O": 2.12, "Ho–O": 2.21}, "neighbours": {"Ho": "6 O (4 at 2.21 and 2 at 2.26 Å) [HoO₆ octahedron, angles 81 to 99°]", "Cd": "4 O (2 at 2.12 and 2 at 2.27 Å) [CdO₄ tetrahedron, angles 104 to 124°]", "Rh": "6 O (2 at 2.08 and 4 at 2.10 Å) [RhO₆ octahedron, angles 80 to 100°]", "O1": "2 Rh at 2.10 Å, 1 Ho at 2.26 Å and 1 Cd at 2.27 Å", "O2": "1 Rh at 2.08 Å, 1 Cd at 2.12 Å and 2 Ho at 2.21 Å"}, "shortest_distances_of_other_pairs_Å": {"Ho–Rh": 3.18, "Rh–Rh": 3.23, "Ho–Ho": 3.36, "Cd–Rh": 3.59, "Ho–Cd": 3.7, "Cd–Cd": 3.94}, "lowest_mixture_of_other_formulas": [{"formula": "HoRhO3", "space_group": "Pnma", "share_of_atoms": 0.714, "formation_energy_eV_per_atom": -2.482, "structure_is_from": "the Materials Project"}, {"formula": "CdO", "space_group": "Fm-3m", "share_of_atoms": 0.286, "formation_energy_eV_per_atom": -1.257, "structure_is_from": "the Materials Project"}], "energy_above_that_mixture_meV_per_atom": 91}, "notes_on_the_results": {"notes": ["With a gap as narrow as this crystal's, r²SCAN can put the wrong valley lowest, as it does in Ge.", "The formation energy is relative to hcp Ho (with weak ferromagnetic 5d moments in r²SCAN; another order or stacking of that metal may lie slightly lower), hcp Cd, fcc Rh and O₂ molecules.", "Formation energies here have false steps from one lanthanide to the next. In our tests against measurement, and relative to La₂O₃, the sesquioxides in plain r²SCAN are bound too weakly by 0.4 eV for each Pr, 0.25 for Nd and 0.1 for Sm, and too strongly for Tb to Tm. The energy above the hull mostly cancels these steps. These calculations overstate the lanthanides' contraction. In our r²SCAN tests against measured cells, insulators' volumes were typically 2% too large with Pr or Nd and 1 to 2% too small with Dy to Tm, against 0.5% too large with Y, La or Lu.", "No moments survive from a start with parallel spins.", "The band gap is direct, at the zone-boundary point k = (0, 0, 1). Here k is in the reciprocal axes of the conventional cell."]}, "run_times": {"relaxation_and_ground_state": ["The learned potential PET-OMat, first guess at the structure, which DFT may not use (14 atoms): 8 s on 4 vCPUs (AMD EPYC).", "Our DFT code, r²SCAN single point, 3 runs (14 atoms): from 19 s (192 k-points) to 24 s (48 k-points, spin-polarised) on 4 vCPUs (Intel Xeon), summing to 63 s.", "Our DFT code, r²SCAN relaxation (14 atoms, 5×5×5 k-mesh, 7 steps): 19 s on 16 vCPUs (Intel Xeon).", "Our DFT code, r²SCAN single point with band energies (14 atoms, 5×5×5 k-mesh, bands at 102 k-points): 8 s on 16 vCPUs (Intel Xeon).", "Our DFT code, r²SCAN single point with band energies (14 atoms, 5×5×5 k-mesh, bands at 4 k-points): 15 s on 4 vCPUs (Intel Xeon).", "Together these used 13 vCPU-minutes."]}}